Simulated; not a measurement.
{"formula": "GaAlSeS", "space_group": "P3m1", "property": "dielectric response", "method": {"name": "r²SCAN perturbation theory for the field, and r²SCAN+rVV10 finite displacements for the vibrations, at 0 K", "program": "dft", "known_error": "In our tests against measurements, in r²SCAN, electronic permittivities of main-group and closed-shell compounds were typically 4% too high (65 crystals), and static ones under 20 were 4% off (85, mostly measured at room temperature)."}, "notes": ["The indices and the reflectance, at normal incidence, hold well below the gap and above the vibrations, and the polarisability is by Clausius and Mossotti's relation. A single permittivity is a mean over directions, and the single index and the reflectance follow from the mean electronic permittivity. The principal indices are listed lowest first, and the birefringence is their spread.", "Tensors have x along a and y in the plane of a and b, and a Born tensor is that of the atom at its site's listed position, with a row for each direction of the field.", "The listed frequencies are harmonic, at Γ and transverse, with each degenerate set given once. Stability away from Γ wasn't calculated.", "The static permittivity is for a cell that keeps its shape, so it leaves out any part from a piezoelectric strain.", "The remaining notes are on the crystal's structure and ground state.", "The gap in r²SCAN+rVV10 is typically 20 to 30% too narrow, by our tests."], "structure": {"cell": {"a": 3.673, "c": 7.95}, "sites": [["Ga", "1a", 0, 0, 0], ["Al", "1a", 0, 0, 0.312], ["Se", "1b", "1/3", "2/3", 0.848], ["S", "1c", "2/3", "1/3", 0.4346]], "relaxed_in": "r²SCAN+rVV10", "starting_structure": "a calculated one from the Alexandria database"}, "values": {"static_permittivity": 7.95, "electronic_permittivity": 5.89, "ionic_permittivity": 2.06, "refractive_index": 2.43, "principal_refractive_indices": [2.199, 2.533, 2.533], "birefringence": 0.334, "reflectance_below_the_gap": 0.173, "electronic_polarisability_Å3_per_formula_unit": 13.7, "static_permittivity_tensor": [[9.26, 0, 0], [0, 9.26, 0], [0, 0, 5.33]], "electronic_permittivity_tensor": [[6.42, 0, 0], [0, 6.42, 0], [0, 0, 4.84]], "born_charges_e": [{"site": "Ga", "mean": 1.61, "tensor": [[2.12, 0, 0], [0, 2.12, 0], [0, 0, 0.6]]}, {"site": "Al", "mean": 1.99, "tensor": [[2.32, 0, 0], [0, 2.32, 0], [0, 0, 1.31]]}, {"site": "Se", "mean": -1.73, "tensor": [[-2.19, 0, 0], [0, -2.19, 0], [0, 0, -0.83]]}, {"site": "S", "mean": -1.86, "tensor": [[-2.25, 0, 0], [0, -2.25, 0], [0, 0, -1.08]]}], "infrared_active_frequencies_cm-1": [78, 172, 215, 274, 363, 436], "permittivity_that_each_adds": [0.0, 0.0, 0.93, 0.1, 0.97, 0.07], "other_optical_frequencies_cm-1": [], "highest_polar_longitudinal_frequency_cm-1": 445}, "ground_state": {"method": "r²SCAN+rVV10", "program": "dft", "energy_above_hull_meV_per_atom": 67, "magnetic_order": "none"}, "notes_on_the_results": {"notes": ["Of the 2.06 that the ions add to the mean permittivity, 0.97 comes from the vibration at 363 cm⁻¹ (kinetic energy 55% Al and 45% S) and 0.93 from that at 215 cm⁻¹ (53% Ga and 47% Se). The polar vibrations' mean frequency, weighted by what each adds and taken over inverse squares, is 266 cm⁻¹.", "The lowest optical vibration's kinetic energy is 40% S, 32% Al, 15% Se and 13% Ga, and the highest one's 70% Al and 21% S."]}, "run_times": {"this_property": ["r²SCAN+rVV10 finite-difference Γ-point phonons with their ground state (4 atoms, 243 k-points): 19 s on 16 vCPUs (Intel Xeon).", "r²SCAN DFPT permittivity and Born charges with their ground state (4 atoms, 243 k-points, further k-points of its own for the field's response): 41 s on 4 vCPUs (Intel Xeon).", "Together these used 7.8 vCPU-minutes."]}}